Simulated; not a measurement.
{"material": "amorphous As₂₇Si₆Te₄₉S₁₈", "family": "infrared chalcogenide glasses", "design": {"base": "Te", "second": "As", "second_percent": 27, "third": "Si", "third_percent": 6, "fourth": "S", "fourth_percent": 18}, "nominal_atomic_percent": {"As": 27.0, "S": 18.0, "Si": 6.0, "Te": 49.0}, "method": "One cell of this glass, which learned potentials quenched from the melt and DFT then relaxed. One cell's values scatter about the glass's. The melts were cooled under a load, which was chosen to bring six trial glasses near their measured densities. So fast a quench leaves more disorder than a real glass has, and the composition may really crystallise or unmix. VASP then calculated the cells in r²SCAN+rVV10 at one k-point, without spin. A cell counts as relaxed if no force is over 0.15 eV/Å. A learned potential proposes how the ions follow a strain or a field, and directions in which it slides are pinned. That can leave one cell's modulus a fifth too high. The moduli are Voigt's averages, an upper bound. Neighbours are counted within 0.4 Å of the sum of their covalent radii but not across four-membered rings, and their means are over the atoms. The mean bond length averages each kind of bond's median. The formation energy is from the elements' crystals and molecules, whose runs had their own cutoff and k-meshes, with no correction. The electrons' responses are plain r²SCAN's. The spectrum is of independent electrons on a finer mesh, with the empty bands raised by HSE06's shift. Tauc's line is fitted where α is 100,000 to 400,000 per cm. The index is at 1550 nm, from that spectrum alone. The index leaves out the defects' absorption, below the Tauc gap or under 0.25 eV in r²SCAN. A nearly gapless cell's index can be a fifth from the others'.", "check_against_measurements": {"summary": "Against measurements on chalcogenide films and glasses, this method's mean error, and its root-mean-square error in a change, were: density 3% low and 4% (32 cases, and 1 with no value); Young's modulus 14% low and 20% (32 cases); index 7% high and 11% (18 cases); dielectric constant κ 4% high and 24% (8 cases, and 2 with no value); Tauc gap 22% low and 29% (27 cases). Over amorphous materials of all sorts, they were 1% high and 2% for 50 bond lengths, and 1% high and 13% for 53 coordination numbers. Between like materials the Tauc gap did no better than predicting no change. There were too few cases to judge dielectric constant κ. No formation energy or thermal conductivity was compared.", "properties": {"density": {"bar": "met", "least_change_taken_as_resolved": "10%"}, "Young's modulus": {"bar": "missed, with an error in a change of 20%, against a bar of 13% and 44% for predicting no change", "least_change_taken_as_resolved": "22%"}, "refractive index": {"bar": "missed, with an error in a change of 11%, against a bar of 3.5% and 22% for predicting no change", "least_change_taken_as_resolved": "13%"}, "mean bond length": {"bar": "missed, with an error in a change of 2.7% among films, against a bar of 2% and 22% for predicting no change", "least_change_taken_as_resolved": "4%"}, "mean coordination number": {"bar": "missed, with an error in a change of 13% (15% among films), against a bar of 10% and 69% for predicting no change", "least_change_taken_as_resolved": "17%"}}, "failed": {"Tauc gap, between like materials": "an error in a change of 29%, against a bar of 9% and 24% for predicting no change"}}, "atoms_in_the_cell": {"As": 26, "S": 18, "Si": 6, "Te": 48}, "density_g_per_cm3": 4.692, "youngs_modulus_gpa": 18.072, "mean_coordination": 2.429, "mean_bond_length_angstrom": 2.538, "formation_energy_ev_per_atom": -0.034, "refractive_index": 3.855, "tauc_gap_ev": 0.719, "bulk_modulus_gpa": 15.0, "shear_modulus_gpa": 6.955, "hse06_gap_between_levels_at_gamma_ev": 0.384, "failures": ["It gave no response to a field. Its gap in r²SCAN is under 0.25 eV, which is too narrow for a finite field."], "structure_from_the_learned_potential": {"cubic_cell_side_angstrom": 14.434, "positions_angstrom": {"As": [[1.269, 1.635, 7.952], [2.607, 0.479, 9.679], [8.047, 3.4, 1.096], [7.825, 8.772, 7.015], [2.882, 10.286, 14.186], [13.08, 3.21, 5.634], [7.849, 13.694, 9.678], [2.564, 2.788, 3.818], [9.02, 13.1, 12.458], [3.818, 8.937, 4.207], [9.33, 12.189, 1.481], [6.327, 0.578, 8.157], [7.344, 11.58, 13.581], [5.237, 5.673, 2.616], [12.951, 3.424, 13.297], [13.804, 10.233, 1.387], [10.479, 8.488, 12.775], [12.787, 5.297, 4.355], [9.473, 7.88, 8.697], [12.63, 14.402, 11.954], [0.155, 6.793, 7.156], [10.041, 0.171, 7.374], [0.683, 5.785, 4.976], [4.347, 13.674, 13.032], [7.984, 6.389, 9.974], [13.859, 10.265, 7.908]], "S": [[1.002, 9.138, 0.299], [0.936, 9.436, 11.167], [2.154, 6.416, 10.015], [0.917, 6.229, 13.005], [9.299, 12.511, 8.452], [5.502, 0.447, 11.418], [5.303, 2.708, 14.074], [9.694, 8.964, 0.296], [6.439, 3.62, 11.158], [8.198, 5.499, 0.143], [4.446, 6.029, 12.784], [10.226, 3.538, 1.767], [12.308, 9.907, 12.845], [13.038, 7.263, 10.552], [10.936, 4.383, 12.81], [10.547, 12.616, 14.05], [12.395, 10.689, 9.614], [2.817, 3.401, 11.747]], "Si": [[2.568, 5.498, 11.897], [4.778, 3.956, 12.429], [10.295, 5.1, 0.309], [13.223, 9.38, 11.033], [6.552, 1.914, 12.479], [0.629, 7.336, 11.186]], "Te": [[13.351, 4.574, 7.932], [13.453, 2.252, 10.914], [12.538, 14.242, 8.214], [14.408, 14.306, 4.362], [2.787, 12.439, 1.293], [6.825, 3.77, 3.462], [0.008, 12.754, 0.995], [7.277, 4.04, 7.205], [7.314, 14.396, 5.756], [5.094, 13.468, 4.315], [5.957, 6.224, 8.29], [8.943, 10.034, 11.152], [6.561, 10.714, 8.342], [5.249, 11.435, 11.977], [10.026, 5.878, 7.012], [4.532, 6.515, 5.015], [8.655, 6.579, 4.68], [10.006, 8.888, 3.82], [13.41, 4.722, 1.85], [11.442, 11.77, 2.927], [9.57, 10.516, 6.048], [8.695, 0.153, 2.487], [12.902, 12.197, 6.36], [0.417, 12.909, 12.375], [4.294, 1.125, 2.667], [11.775, 6.97, 1.098], [6.031, 13.344, 0.662], [7.073, 9.251, 2.297], [2.92, 4.553, 1.872], [4.785, 2.96, 6.193], [0.941, 12.926, 9.567], [4.597, 8.621, 0.998], [11.12, 0.179, 3.979], [4.28, 13.384, 8.295], [9.496, 1.354, 9.691], [1.129, 7.587, 3.147], [10.506, 2.598, 5.61], [6.977, 8.167, 11.66], [2.682, 3.844, 7.695], [8.867, 1.292, 13.135], [12.565, 8.375, 6.617], [0.527, 1.843, 2.399], [12.231, 1.095, 14.321], [6.115, 10.24, 4.704], [2.742, 9.855, 6.494], [2.144, 0.034, 6.058], [0.302, 10.147, 3.885], [4.272, 9.222, 8.751]]}}, "structure_relaxed_by_dft": {"cubic_cell_side_angstrom": 14.614, "positions_angstrom": {"As": [[1.199, 1.737, 8.022], [2.552, 0.548, 9.774], [8.15, 3.43, 1.31], [7.884, 8.821, 6.86], [2.854, 10.534, 14.354], [13.182, 3.31, 5.592], [8.133, 13.973, 9.859], [2.626, 2.804, 3.798], [9.189, 13.249, 12.709], [3.829, 9.096, 4.348], [9.407, 12.487, 1.709], [6.315, 0.415, 8.36], [7.466, 11.664, 13.695], [5.269, 5.871, 2.786], [13.088, 3.473, 13.527], [13.985, 10.376, 1.442], [10.661, 8.534, 12.812], [12.831, 5.422, 4.299], [9.563, 7.887, 8.477], [12.69, 14.57, 12.298], [0.149, 6.828, 7.186], [10.33, 0.113, 7.364], [0.576, 5.814, 4.967], [4.435, 13.672, 12.971], [8.258, 6.318, 9.887], [14.06, 10.369, 8.085]], "S": [[1.011, 9.348, 0.271], [0.958, 9.57, 11.357], [2.233, 6.545, 10.17], [1.03, 6.344, 13.16], [9.414, 12.734, 8.562], [5.486, 0.551, 11.561], [5.36, 2.76, 14.293], [9.802, 8.859, 0.174], [6.601, 3.63, 11.444], [8.282, 5.45, 0.22], [4.571, 6.104, 12.923], [10.369, 3.588, 1.876], [12.429, 10.019, 12.992], [13.291, 7.371, 10.723], [11.038, 4.391, 13.076], [10.629, 12.813, 14.411], [12.577, 10.769, 9.778], [2.926, 3.505, 11.9]], "Si": [[2.677, 5.603, 12.041], [4.879, 4.018, 12.635], [10.4, 5.123, 0.385], [13.43, 9.487, 11.215], [6.598, 1.904, 12.735], [0.705, 7.458, 11.348]], "Te": [[13.368, 4.677, 7.909], [13.473, 2.196, 11.159], [12.811, 14.404, 8.324], [0.297, 14.272, 4.221], [2.771, 12.634, 1.354], [6.92, 4.025, 3.692], [14.596, 12.92, 1.059], [7.039, 3.489, 7.617], [7.322, 14.592, 5.977], [5.187, 13.664, 4.318], [6.048, 5.928, 8.526], [9.056, 10.036, 11.221], [6.689, 10.724, 8.318], [5.594, 11.559, 11.854], [10.15, 5.956, 6.697], [4.682, 6.749, 5.196], [8.778, 6.775, 4.452], [10.303, 9.063, 3.748], [13.541, 4.931, 1.793], [11.562, 11.941, 3.054], [9.644, 10.593, 5.996], [8.936, 0.237, 2.899], [13.159, 12.316, 6.521], [0.35, 13.142, 12.582], [4.351, 1.144, 2.685], [11.761, 7.164, 1.016], [5.968, 13.396, 0.489], [6.871, 9.672, 2.05], [3.07, 4.673, 1.949], [4.665, 3.143, 6.134], [0.973, 13.112, 9.795], [4.471, 8.782, 1.049], [11.468, 0.176, 4.128], [4.21, 13.471, 8.558], [9.561, 1.563, 9.451], [1.191, 7.685, 3.259], [10.626, 2.626, 5.714], [7.207, 8.038, 11.606], [2.673, 3.943, 7.819], [8.89, 1.202, 13.428], [12.799, 8.504, 6.749], [0.369, 2.014, 2.651], [12.406, 1.167, 0.012], [6.122, 10.505, 4.635], [2.799, 9.901, 6.66], [2.207, 0.288, 6.113], [0.278, 10.253, 3.937], [4.48, 9.14, 8.75]]}}, "run_times": ["melt and quench on a learned NEP in LAMMPS, and an anneal on PET-MAD-S 1.6, 6 runs (98 to 102 atoms): 808 to 1,029 s each on 4 vCPUs (AMD EPYC, Intel Xeon).", "r²SCAN+rVV10 relaxation in VASP, 6 runs (98 to 102 atoms): 920 to 2,287 s each on 16 vCPUs (AMD EPYC, Intel Xeon).", "r²SCAN response to a field in VASP (98 atoms): 4,216 s on 16 vCPUs (Intel Xeon).", "r²SCAN+rVV10 elastic constants in VASP, 6 runs (98 to 102 atoms): 1,023 to 2,047 s each on 16 vCPUs (AMD EPYC, Intel Xeon).", "HSE06 levels in VASP, 4 runs (98 to 102 atoms): 151 to 260 s each on 16 vCPUs (AMD EPYC, Intel Xeon).", "r²SCAN optical spectrum in VASP, 4 runs (98 to 102 atoms): 485 to 958 s each on 16 vCPUs (AMD EPYC, Intel Xeon).", "r²SCAN response to a field in VASP, with no result, 3 runs: 151 to 187 s each on 16 vCPUs (AMD EPYC)."]}